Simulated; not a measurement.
{"formula": "C10H8AgN3O2", "space_group": "P2/c", "property": "Seebeck coefficient against doping and temperature", "of": {"carriers": "electrons"}, "method": {"name": "Boltzmann equation at a constant relaxation time, on HSE06's bands with spin–orbit coupling, as our own script fitted them to its levels and r²SCAN's", "program": "The DFT code and BoltzTraP2 26.3.1", "known_error": "In our only tests with gaps over 1 eV in r²SCAN, on three oxides and TiCoSb, whose gaps reach 2.2 eV, it fell short of all 14 measured coefficients, typically by a third. Our checks add no k-points between the lines that a note describes, so a value can occasionally be off by several times what they show, above all where many bands cross near an edge, as in a supercell."}, "notes": ["Each mass is that of one parabolic band with as many electrons and the same conductivity or Seebeck coefficient.", "The values without an axis are for grains of all orientations side by side. In so low a symmetry the axes are the conductivity's principal ones, which are found anew at each doping and temperature.", "While one sign of carrier conducts, the coefficient depends on how the relaxation time changes with energy, and not on its length. The second set of values has scattering in proportion to the density of states, which in doped crystals missed measurements by more, nearly always falling short, and sometimes had the wrong sign.", "The highest power factor is sought among the dopings of 10¹⁷ to 10²¹ per cm³ that give the coefficient the carriers' own sign, and leave the Fermi level within 0.5 eV of the gap.", "Doping only moves the Fermi level in the static crystal's bands, which is crude at 10²¹ per cm³. Phonon drag and polarons are left out, and whether the crystal can be so doped or so heated isn't calculated.", "The remaining notes are on the crystal's structure and ground state.", "r²SCAN+rVV10 puts Cu's and Ag's filled d levels too high, so such a compound's gap is typically 0.6 to 1.1 eV too narrow, and can close."], "values": {"net_doping_per_cm3": [1e+18, 1e+19, 1e+20, 1e+21], "seebeck_coefficient_microvolt_per_K": {"300 K": [-649, -451, -257, -86], "600 K": [-727, -528, -331, -141], "900 K": [-762, -563, -365, -168]}, "seebeck_coefficient_with_scattering_by_density_of_states_microvolt_per_K": {"300 K": [-600, -402, -210, -59], "600 K": [-690, -492, -296, -121], "900 K": [-744, -546, -349, -165]}, "seebeck_coefficient_by_axis_microvolt_per_K": {"best conducting": {"300 K": [-664, -466, -271, null], "600 K": [-738, -540, -342, null], "900 K": [null, null, null, null]}, "second": {"300 K": [-641, -443, -249, -75], "600 K": [-707, -509, -311, -115], "900 K": [-734, -536, -338, -136]}, "third": {"300 K": [-628, -430, -236, -84], "600 K": [-721, -523, -326, -147], "900 K": [-764, -566, -368, -174]}}, "conductivity_over_relaxation_time_1e18_per_ohm_m_s": {"300 K": [0.0089, 0.089, 0.89, 8.2], "600 K": [0.008, 0.08, 0.8, 7.3], "900 K": [0.0072, 0.072, 0.71, 6.6]}, "conductivity_over_relaxation_time_by_axis_1e18_per_ohm_m_s": {"best conducting": {"300 K": [0.013, 0.13, 1.3, 14], "600 K": [0.013, 0.13, 1.3, null], "900 K": [null, null, null, null]}, "second": {"300 K": [0.0081, 0.081, 0.79, 6.7], "600 K": [0.0065, 0.065, 0.64, 5.4], "900 K": [0.0052, 0.052, 0.51, 4.4]}, "third": {"300 K": [0.0056, 0.056, 0.54, 4.1], "600 K": [0.0045, 0.045, 0.44, 3.9], "900 K": [0.004, 0.04, 0.4, 3.7]}}, "fermi_level_above_the_conduction_band_bottom_eV": {"300 K": [-0.13, -0.07, 0.0, 0.1], "600 K": [-0.32, -0.2, -0.07, 0.08], "900 K": [-0.52, -0.34, -0.16, 0.05]}, "conductivity_mass_in_electron_masses": {"300 K": [3.2, 3.2, 3.2, 3.4], "600 K": [3.5, 3.5, 3.5, 3.8], "900 K": [3.9, 3.9, 4.0, 4.3]}, "seebeck_mass_in_electron_masses": {"300 K": [3.3, 3.3, 3.3, 3.0], "600 K": [3.0, 3.0, 3.0, 2.8], "900 K": [2.7, 2.7, 2.6, 2.4]}, "highest_power_factor_over_relaxation_time_1e10_W_per_m_K2_s": {"300 K": 7.8, "600 K": 15, "900 K": 19}, "doping_at_that_power_factor_per_cm3": {"300 K": 4e+20, "600 K": 7e+20, "900 K": 9e+20}, "seebeck_coefficient_at_that_power_factor_microvolt_per_K": {"300 K": -150, "600 K": -172, "900 K": -181}, "gap_of_these_bands_eV": 2.16}, "structure": {"cell": {"a": 7.337, "b": 5.896, "c": 11.47, "beta": 108.52}, "sites": [["Ag", "2e", 0, -0.0019, 0.25], ["C", "4g", 0.203, 0.1611, 0.5165], ["C", "4g", 0.3008, 0.2002, 0.9903], ["C", "4g", 0.3212, 0.1676, 0.6376], ["C", "4g", 0.4229, 0.2086, 0.1102], ["C", "4g", 0.4354, 0.0208, 0.1862], ["O", "4g", 0.1419, 0.4092, 0.2448], ["N", "2e", 0, 0.5224, 0.25], ["N", "4g", 0.1922, 0.0187, 0.9434], ["H", "4g", 0.1111, 0.3036, 0.4759], ["H", "4g", 0.2882, 0.3424, 0.9281], ["H", "4g", 0.3186, 0.3163, 0.6929], ["H", "4g", 0.5122, 0.3562, 0.1435]], "relaxed_in": "r²SCAN+rVV10", "starting_structure": "a measured one from the Crystallography Open Database"}, "ground_state": {"method": "r²SCAN+rVV10", "program": "dft", "energy_above_hull_meV_per_atom": 364, "magnetic_order": "none"}, "notes_on_the_results": {"notes": ["The bands are r²SCAN's, corrected by a fit to HSE06's own levels at 36 k-points. Near the edges the fit misses a point that is left out of it by about 2 meV, on average.", "The bands have a gap of 2.16 eV, against a gap of 1.04 eV in r²SCAN with spin–orbit coupling.", "Within 0.3 eV of their bottom, the conduction bands have minima at the zone-boundary point k = (0.5, 0.5, 0) (one valley). Here k is in the reciprocal axes of the conventional cell. Valleys with a barrier of under 15 meV between them count as one. Where two bands cross, the interpolation can make the crossing look like a valley.", "The sums count the calculated bands' states within 1.2 eV of the band edges, with BoltzTraP2's limit on the Fermi function's argument (fd._FD_XMAX) set to 60. For the second set, our script finds the mean squared velocity at each energy in bins of 0.005 meV, on up to eight randomly shifted k-meshes.", "BoltzTraP2 interpolated the bands from 519 k-points that symmetry leaves distinct, and misses further points near the edges by about 1 meV. The crystal's lattice planes lie up to 10.9 Å apart, so each k-point near a band edge was put on a line of 12 across the zone, at right angles to those planes. As a check, the sums were repeated with lines of half as many, and with a Fourier series that is smoother from one line to the next, each time with other random shifts. That changes the given tables of Seebeck coefficients and conductivities by 5% or less, with a coefficient's size taken as at least 86 μV/K and at most 500. Any that it changes by over 5%, or doesn't give, is null, as is an axis's coefficient wherever its conductivity is. So is any mass or power factor that rests on one, or itself changes by over 10%, or whose best doping isn't settled.", "The remaining notes are on the crystal's structure and ground state.", "Its volume ends 5% smaller than in the measured structure from which it began. The calculation leaves out thermal and zero-point expansion."]}, "run_times": {"this_property": ["r²SCAN single point, 2 runs (48 atoms): 7 s (24 k-points) and 15 s (96 k-points) on 16 vCPUs (AMD EPYC).", "r²SCAN single point with band energies, 2 runs (48 atoms, 24 k-points): 13 s (bands at 41 k-points) and 14 s (bands at 63 k-points) on 16 vCPUs (AMD EPYC).", "r²SCAN+SOC single point with band energies, 7 runs (48 atoms, 24 k-points): from 15 s (bands at 8 k-points) to 55 s (bands at 59 k-points) on 16 vCPUs, summing to 3.9 min.", "Gaussian-process model of a hybrid's correction to the bands, 3 runs: 1 s each on 4 vCPUs (Intel Xeon), summing to 3 s.", "HSE06+SOC single point with band energies, 4 runs (48 atoms, 12 k-points, light settings): from 62 s (bands at 6 k-points) to 2.9 min (bands at 9 k-points) on 32 vCPUs, summing to 7.2 min.", "r²SCAN+SOC single point with band energies, 5 runs (48 atoms, 24 k-points): from 69 s (bands at 67 k-points) to 2.3 min (bands at 68 k-points) on 16 vCPUs (Intel Xeon), summing to 8.3 min.", "BoltzTraP2, band interpolation and Boltzmann transport, 3 runs (48 atoms, 6 bands): from 8 s (315 irreducible k-points) to 9 s (519 irreducible k-points) on 4 vCPUs (AMD EPYC), summing to 25 s.", "BoltzTraP2, band interpolation and search for valleys (48 atoms, 6 bands, 189 irreducible k-points): 4 s on 4 vCPUs (AMD EPYC).", "Together these used 7.3 vCPU-hours."]}}